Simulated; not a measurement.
{"material": "amorphous La₀.₇Sc₀.₃O₁.₅ on InGaAs₂", "family": "amorphous insulators on silicon, germanium and other cubic channels", "design": {"channel": "InGaAs2", "host": "La", "guest": "Sc", "share": 0.3, "nitrogen": 0}, "what": "one cell of amorphous La₀.₇Sc₀.₃O₁.₅", "formula": "La28Sc12O60", "method": "Quenched from the melt with the learned potential PET-MAD, which also gave the vibrations, and relaxed with its cell in r²SCAN (our DFT code). The gap with vibrations is from one snapshot, so its difference from the gap at rest is noisy. A gap is at Γ. It passes over one filled level for every 20 anions, and up to as many empty ones that are spread over fewer than ten atoms. The optical permittivity is from r²SCAN in VASP.", "check_against_measurements": {"summary": "This method failed its check, against internal photoemission from one group on 12 channels and photoemission from seven groups on silicon. Between channels, a change in the insulator's conduction edge over the channel's valence edge was 0.68 eV off (root mean square), where 0.5 was allowed and predicting no change gives 0.70. A change of insulator was 0.69 eV off for electrons, against 0.64, and 0.87 for holes, against 0.92. Without silica, both were about twice as far off as predicting no change. Against internal photoemission, the conduction edges of insulators other than silica lay 0.5 eV too low on silicon, on average, and 0.5 eV too high on germanium. Barriers for holes were 0.7 eV too high on average, and Al₂O₃'s and HfO₂'s on silicon 0.9 to 2.3 eV too high. Nine of the alloy channels weren't compared, SiGe among them. The channel's gap, which the barrier for electrons subtracts, is unchecked, as are the density, the permittivity and the bonds.", "properties": {}}, "caveats": ["By our own rule, a cell is partly crystallised if its cations' strongest Bragg peak is over half a perfect crystal's. Glassy ones have 0.15 to 0.4 of it, and some lie between.", "The hybrid's gaps of these glasses can miss those of real films by about 2 eV either way. Silica's is 9.9 eV against a measured 8.9 (Afanas'ev and Stesmans, 2000)."], "quench_ps": 13.8, "partly_crystallised": false, "density_g_cm3": 5.336, "optical_permittivity_zz": 4.061, "gap_ev": {"r2scan": 3.781, "hse06": 4.789, "dielectric_dependent_pbe0": 5.496, "dielectric_dependent_pbe0_with_vibrations": 5.183}, "cations": {"La": {"anions_around": 6.143, "median_bond_angstrom": 2.446}, "Sc": {"anions_around": 5.5, "median_bond_angstrom": 2.105}}, "largest_force_left_ev_angstrom": 0.048, "structure_from_learned_potential": {"lattice_angstrom": [[11.84, 0.0, 0.0], [0.0, 11.84, 0.0], [0.0, 0.0, 11.84]], "sites_fractional": [["O", 0.7615, 0.9546, 0.9331], ["Sc", 0.3872, 0.9226, 0.9787], ["O", 0.3262, 0.8219, 0.662], ["O", 0.0561, 0.0476, 0.0297], ["La", 0.7988, 0.5993, 0.9513], ["Sc", 0.5843, 0.3727, 0.4376], ["O", 0.8858, 0.4058, 0.5598], ["La", 0.15, 0.8705, 0.7724], ["O", 0.6127, 0.5429, 0.4531], ["O", 0.7628, 0.955, 0.2166], ["La", 0.5109, 0.7481, 0.7732], ["O", 0.7564, 0.1732, 0.725], ["Sc", 0.5066, 0.6811, 0.4703], ["O", 0.8353, 0.5146, 0.1392], ["O", 0.5174, 0.2431, 0.9179], ["La", 0.1145, 0.9966, 0.4184], ["La", 0.8698, 0.336, 0.7609], ["La", 0.3073, 0.6574, 0.0234], ["O", 0.2634, 0.8618, 0.4122], ["La", 0.9052, 0.0546, 0.6236], ["O", 0.188, 0.0696, 0.7618], ["O", 0.3351, 0.8343, 0.133], ["Sc", 0.0267, 0.599, 0.7787], ["La", 0.411, 0.9887, 0.6109], ["O", 0.2178, 0.5958, 0.1896], ["O", 0.3254, 0.3388, 0.7351], ["O", 0.4507, 0.5645, 0.7823], ["O", 0.9085, 0.2185, 0.9411], ["O", 0.9155, 0.9029, 0.4221], ["Sc", 0.6404, 0.1747, 0.5949], ["Sc", 0.8432, 0.8484, 0.8178], ["O", 0.2715, 0.1095, 0.515], ["La", 0.3691, 0.1969, 0.3682], ["O", 0.3468, 0.6276, 0.5024], ["O", 0.1577, 0.2533, 0.925], ["O", 0.8206, 0.6982, 0.3965], ["O", 0.9285, 0.6214, 0.6307], ["O", 0.7636, 0.7262, 0.1533], ["O", 0.058, 0.3975, 0.0996], ["Sc", 0.9586, 0.7635, 0.5246], ["La", 0.4826, 0.1771, 0.0977], ["La", 0.703, 0.5873, 0.2791], ["La", 0.617, 0.0713, 0.8408], ["O", 0.1937, 0.0483, 0.25], ["O", 0.942, 0.4775, 0.8968], ["O", 0.0064, 0.792, 0.2008], ["Sc", 0.2219, 0.753, 0.5348], ["O", 0.8414, 0.8499, 0.646], ["La", 0.8485, 0.329, 0.0973], ["La", 0.6444, 0.8382, 0.054], ["O", 0.0198, 0.4493, 0.3624], ["O", 0.2304, 0.8232, 0.9445], ["O", 0.9397, 0.7199, 0.8699], ["O", 0.5345, 0.7081, 0.3037], ["O", 0.1911, 0.424, 0.5214], ["O", 0.0277, 0.161, 0.4941], ["O", 0.4232, 0.3888, 0.3884], ["La", 0.1513, 0.2059, 0.1293], ["La", 0.3312, 0.1703, 0.8436], ["O", 0.6186, 0.7124, 0.6037], ["O", 0.6223, 0.9928, 0.6435], ["O", 0.4738, 0.7624, 0.966], ["La", 0.2762, 0.5222, 0.6982], ["O", 0.0872, 0.8691, 0.5762], ["O", 0.9323, 0.1997, 0.2162], ["Sc", 0.0956, 0.4128, 0.9382], ["O", 0.0, 0.1988, 0.7204], ["La", 0.149, 0.9008, 0.1202], ["Sc", 0.0452, 0.1237, 0.868], ["O", 0.7179, 0.4796, 0.8029], ["Sc", 0.0311, 0.5049, 0.5352], ["O", 0.7018, 0.1851, 0.1142], ["O", 0.4362, 0.9668, 0.8172], ["O", 0.7134, 0.3484, 0.3245], ["La", 0.6981, 0.8778, 0.5137], ["O", 0.1502, 0.6766, 0.6942], ["O", 0.492, 0.0688, 0.27], ["La", 0.6829, 0.1259, 0.304], ["O", 0.0877, 0.6577, 0.4576], ["La", 0.533, 0.3761, 0.7719], ["O", 0.5538, 0.1998, 0.446], ["O", 0.9681, 0.9736, 0.8072], ["O", 0.3174, 0.0765, 0.0201], ["O", 0.7726, 0.1203, 0.484], ["O", 0.325, 0.2673, 0.1914], ["La", 0.2729, 0.5044, 0.3648], ["La", 0.1614, 0.2497, 0.6205], ["La", 0.7404, 0.5524, 0.6099], ["La", 0.9047, 0.2893, 0.4011], ["O", 0.6369, 0.3574, 0.6005], ["La", 0.4173, 0.883, 0.2972], ["O", 0.6986, 0.749, 0.8678], ["O", 0.537, 0.9967, 0.0261], ["O", 0.501, 0.1732, 0.6992], ["O", 0.0713, 0.4432, 0.7106], ["Sc", 0.8608, 0.8243, 0.2748], ["La", 0.0247, 0.5754, 0.2163], ["O", 0.1833, 0.5511, 0.8998], ["La", 0.8605, 0.0567, 0.0686], ["O", 0.5043, 0.8643, 0.4771]]}, "structure_after_r2scan": {"lattice_angstrom": [[11.809, 0.034, 0.464], [0.034, 11.77, 0.021], [0.464, 0.021, 12.084]], "sites_fractional": [["O", 0.7612, 0.9604, 0.9338], ["Sc", 0.3838, 0.9254, 0.9883], ["O", 0.336, 0.8336, 0.6653], ["O", 0.0547, 0.0391, 0.0226], ["La", 0.7788, 0.5929, 0.9395], ["Sc", 0.5955, 0.3707, 0.4377], ["O", 0.8994, 0.3929, 0.5706], ["La", 0.1542, 0.8753, 0.7845], ["O", 0.6134, 0.5402, 0.4565], ["O", 0.7635, 0.9456, 0.2199], ["La", 0.5137, 0.7567, 0.7788], ["O", 0.7561, 0.1742, 0.724], ["Sc", 0.5226, 0.6903, 0.4787], ["O", 0.7099, 0.4833, 0.0881], ["O", 0.5175, 0.2453, 0.9187], ["La", 0.1305, 0.9983, 0.4248], ["La", 0.8655, 0.3372, 0.7623], ["La", 0.3167, 0.6463, 0.0062], ["O", 0.2836, 0.865, 0.4216], ["La", 0.9112, 0.0614, 0.6342], ["O", 0.1946, 0.0756, 0.7671], ["O", 0.3259, 0.8444, 0.1411], ["Sc", 0.0215, 0.6005, 0.7664], ["La", 0.4225, 0.9965, 0.6042], ["O", 0.2423, 0.5835, 0.186], ["O", 0.3308, 0.3435, 0.7284], ["O", 0.4344, 0.5741, 0.8182], ["O", 0.9037, 0.2222, 0.9504], ["O", 0.9261, 0.8642, 0.4169], ["Sc", 0.6451, 0.1751, 0.5959], ["Sc", 0.847, 0.8515, 0.8169], ["O", 0.2799, 0.1123, 0.5137], ["La", 0.3678, 0.2237, 0.3734], ["O", 0.3652, 0.6316, 0.5295], ["O", 0.1521, 0.2582, 0.9299], ["O", 0.7467, 0.7151, 0.3782], ["O", 0.9352, 0.6185, 0.6212], ["O", 0.7577, 0.7124, 0.1414], ["O", 0.0288, 0.4135, 0.1007], ["Sc", 0.9831, 0.769, 0.5391], ["La", 0.4767, 0.1784, 0.1014], ["La", 0.6605, 0.5799, 0.259], ["La", 0.6138, 0.0697, 0.8397], ["O", 0.159, 0.0352, 0.2428], ["O", 0.9375, 0.4799, 0.8832], ["O", 0.999, 0.7593, 0.1918], ["Sc", 0.2395, 0.7584, 0.5482], ["O", 0.8547, 0.8559, 0.6483], ["La", 0.8275, 0.3313, 0.1147], ["La", 0.6456, 0.8395, 0.0468], ["O", 0.9945, 0.4627, 0.3684], ["O", 0.2387, 0.8196, 0.946], ["O", 0.9409, 0.7239, 0.86], ["O", 0.4878, 0.6775, 0.3103], ["O", 0.2057, 0.4063, 0.4823], ["O", 0.0346, 0.1594, 0.4991], ["O", 0.4577, 0.4012, 0.3529], ["La", 0.1437, 0.1962, 0.1298], ["La", 0.331, 0.1741, 0.8466], ["O", 0.6214, 0.7119, 0.6114], ["O", 0.6222, 0.9935, 0.6453], ["O", 0.478, 0.7654, 0.9746], ["La", 0.2832, 0.5294, 0.708], ["O", 0.0989, 0.8779, 0.5843], ["O", 0.9269, 0.1955, 0.2187], ["Sc", 0.0818, 0.4155, 0.9423], ["O", 0.0049, 0.2046, 0.7271], ["La", 0.1376, 0.8877, 0.1216], ["Sc", 0.0451, 0.129, 0.8707], ["O", 0.7123, 0.4862, 0.7856], ["Sc", 0.0471, 0.4989, 0.524], ["O", 0.694, 0.18, 0.1273], ["O", 0.4398, 0.9661, 0.8261], ["O", 0.7285, 0.3411, 0.3262], ["La", 0.7194, 0.8777, 0.5132], ["O", 0.1537, 0.6883, 0.7008], ["O", 0.4832, 0.0798, 0.2766], ["La", 0.678, 0.1168, 0.3103], ["O", 0.1186, 0.6561, 0.4666], ["La", 0.5339, 0.3788, 0.774], ["O", 0.5509, 0.2005, 0.4579], ["O", 0.9712, 0.9794, 0.8076], ["O", 0.3135, 0.0844, 0.0234], ["O", 0.7771, 0.1125, 0.4842], ["O", 0.309, 0.2591, 0.1997], ["La", 0.3175, 0.5378, 0.3606], ["La", 0.1682, 0.2573, 0.6196], ["La", 0.7466, 0.5479, 0.5934], ["La", 0.9096, 0.281, 0.4042], ["O", 0.6427, 0.3568, 0.5985], ["La", 0.4261, 0.8802, 0.2904], ["O", 0.6973, 0.7581, 0.8634], ["O", 0.5306, 0.9958, 0.0359], ["O", 0.5034, 0.1771, 0.706], ["O", 0.0906, 0.4518, 0.6915], ["Sc", 0.8461, 0.8037, 0.2669], ["La", 0.0524, 0.5684, 0.2205], ["O", 0.1806, 0.5459, 0.9018], ["La", 0.8577, 0.0575, 0.0679], ["O", 0.5289, 0.8692, 0.4605]]}, "run_times": ["r²SCAN and HSE06 on the channel's crystal in our DFT code (8 atoms): 279 s on 16 vCPUs (AMD EPYC).", "melt, quench and vibrations of the glass with PET-MAD, 6 runs (100 atoms): 1,691 to 1,967 s each on 4 vCPUs (AMD EPYC).", "r²SCAN relaxation of the glass in our DFT code, 6 runs (100 atoms): 163 to 811 s each on 16 vCPUs (AMD EPYC, Intel Xeon).", "levels of the glass in our DFT code, once with HSE06 and twice with dielectric-dependent PBE0, 6 runs (100 atoms): 260 to 1,423 s each on 16 vCPUs (AMD EPYC, Intel Xeon).", "melt and quench of the insulator on the channel with PET-MAD, 10 runs (225 atoms): 645 to 1,132 s each on 16 vCPUs (AMD EPYC, Intel Xeon).", "r²SCAN relaxation of the stack in our DFT code, 10 runs (225 atoms): 244 to 1,208 s each on 16 vCPUs (AMD EPYC, Intel Xeon)."]}